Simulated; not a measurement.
{"formula": "C2H9AgN2O2", "space_group": "P2_1/c", "property": "relaxed structure and formation energy", "method": {"name": "r²SCAN+rVV10", "program": "dft", "known_error": "On molecular and organic crystals with hydrogen in our tests, none with a Hubbard U, it put 14 formation energies 0.1 eV per atom below their measured enthalpies, and made volumes 5% too small, on average. Its competing phases and elements may have used any of our builds. Put on one zero, their energies agreed within 0.13 meV per atom in nine of ten, but about one magnetic run in fifty ended in another state."}, "notes": ["The hull is built from a list of measured and predicted phases of these elements, in the same method. Most of those were relaxed by a learned potential and then loosely by DFT, which in a few left the potential's cell as it was.", "In our tests the cohesive energies of 22 transition metals missed by 0.4 eV per atom on average, and a compound carries its elements' errors in proportion.", "The formation energy leaves out zero-point energy, which matters with so much hydrogen, and in our tests those of compounds rich in N–H bonds lay 0.06 to 0.19 eV per atom below their measured enthalpies.", "An organic compound can lie far above the hull and still keep, since its bonds change only over high barriers.", "The groups are judged by their atoms' distances, and leave out bonds to metals.", "A label such as C1 counts that element's sites, in the structure's order.", "The formation energy is relative to fcc Ag, graphite, O₂ molecules, N₂ molecules and H₂ molecules.", "Our list of phases has no other structure of this formula, so none was compared.", "r²SCAN+rVV10 puts Cu's and Ag's filled d levels too high, so such a compound's gap is typically 0.6 to 1.1 eV too narrow, and can close."], "structure": {"cell": {"a": 8.006, "b": 12.323, "c": 5.849, "beta": 107.82}, "sites": [["Ag", "4e", 0.1232, 0.2308, 0.2672], ["C", "4e", 0.314, 0.5985, 0.3736], ["C", "4e", 0.4434, 0.6497, 0.5914], ["O", "4e", 0.1652, 0.5712, 0.3894], ["O", "4e", 0.3566, 0.5878, 0.1844], ["N", "4e", 0.0289, 0.6257, 0.7832], ["N", "4e", 0.2786, 0.0884, 0.309], ["H", "4e", 0.0465, 0.057, 0.7327], ["H", "4e", 0.0883, 0.6183, 0.6511], ["H", "4e", 0.1265, 0.6212, 0.944], ["H", "4e", 0.2239, 0.0382, 0.1665], ["H", "4e", 0.2862, 0.0435, 0.4591], ["H", "4e", 0.4167, 0.737, 0.5874], ["H", "4e", 0.4059, 0.1008, 0.3103], ["H", "4e", 0.4213, 0.1388, 0.9091], ["H", "4e", 0.4279, 0.6175, 0.7573]], "relaxed_in": "r²SCAN+rVV10", "before_relaxation": {"source": "a calculated one from the Materials Project", "space_group": "P2_1/c", "cell": {"a": 8.184, "b": 12.63, "c": 6.337, "beta": 107.17}, "sites": [["Ag", "4e", 0.126, 0.2267, 0.2729], ["C", "4e", 0.3004, 0.5951, 0.3587], ["C", "4e", 0.4343, 0.6491, 0.5474], ["O", "4e", 0.1659, 0.5609, 0.4], ["O", "4e", 0.3273, 0.5887, 0.1708], ["N", "4e", 0.0231, 0.6329, 0.7682], ["N", "4e", 0.2814, 0.0879, 0.3117], ["H", "4e", 0.0535, 0.0659, 0.7553], ["H", "4e", 0.0862, 0.6271, 0.6497], ["H", "4e", 0.1139, 0.6264, 0.9204], ["H", "4e", 0.2317, 0.0389, 0.1778], ["H", "4e", 0.2833, 0.0444, 0.4498], ["H", "4e", 0.3979, 0.7324, 0.5577], ["H", "4e", 0.4068, 0.1029, 0.3189], ["H", "4e", 0.4382, 0.148, 0.9758], ["H", "4e", 0.4412, 0.6119, 0.706]]}}, "values": {"formation_energy_eV_per_atom": -0.497, "energy_above_hull_meV_per_atom": 71, "cohesive_energy_eV_per_atom": 3.93, "band_gap_eV": 3.39, "gap_is_direct": true, "least_direct_gap_eV": 3.39, "density_g_per_cm3": 2.43, "volume_Å3_per_atom": 8.58, "magnetic_order": "none", "covalent_groups_of_non_metals_per_formula_unit": {"C2H3O2": 1, "NH3": 2}, "dimensions_of_bonding": 1, "is_polar": false, "nearest_neighbours_Å": {"N–H": 1.02, "C–H": 1.09, "C–O": 1.26, "Ag–N": 2.12}, "neighbours": {"Ag": "2 N at 2.12 Å (178° apart), 1 O at 2.96 Å and 2 Ag at 2.96 Å [AgN₂O, flat, with angles of 82, 99 and 178°]", "C1": "2 O at 1.26 and 1.27 Å (123° apart) and 1 C at 1.51 Å", "C2": "3 H (2 at 1.09 and 1 at 1.10 Å) and 1 C at 1.51 Å", "O1": "1 C at 1.27 Å and 1 Ag at 2.96 Å (C–O–Ag 118°)", "O2": "1 C at 1.26 Å", "N1 and N2": "3 H at 1.02 to 1.03 Å and 1 Ag at 2.12 Å", "H1, H2, H3 and H7": "1 N at 1.02 to 1.03 Å, facing 1 O at 1.90 to 1.99 Å (N–H···O 156 to 167°)", "H4 and H5": "1 N at 1.02 Å, facing 1 O at 2.05 Å (N–H···O 155 to 169°)", "H6, H8 and H9": "1 C at 1.09 to 1.10 Å"}, "lowest_mixture_of_other_formulas": [{"formula": "NH3·H2O", "space_group": "Pbca", "share_of_atoms": 0.656, "formation_energy_eV_per_atom": -0.675}, {"formula": "NH4CH2O2N", "space_group": "Ibam", "share_of_atoms": 0.172, "formation_energy_eV_per_atom": -0.731, "structure_is_from": "the Materials Project"}, {"formula": "C", "share_of_atoms": 0.109}, {"formula": "Ag", "share_of_atoms": 0.062}], "energy_above_that_mixture_meV_per_atom": 71}, "notes_on_the_results": {"notes": ["DFT reaches this structure both by itself and after a learned potential has taken the relaxation's first steps. No distortion of lower symmetry was looked for, except any that an order of spins or orbitals brings, so the crystal may be unstable against one.", "The strongest bonds, judged by their lengths, form chains and separate C₂H₃O₂ groups, and the shortest contact between those is O–H at 1.90 Å. Between atoms other than H it is O–N at 2.89 Å.", "No moments survive from a start with parallel spins.", "The band gap is direct, at Γ."]}, "run_times": {"relaxation_and_ground_state": ["The learned potential PET-MAD, first guess at the structure, which DFT may not use (64 atoms): 32 s on 4 vCPUs (Intel Xeon).", "r²SCAN+rVV10 single point, 2 runs (64 atoms, 20 k-points, spin-polarised): 7 to 11 s each on 16 vCPUs (AMD EPYC).", "r²SCAN+rVV10 relaxation, 4 runs (64 atoms): from 11 s (12 k-points, 5 steps) to 24 s (20 k-points, 12 steps) on 16 vCPUs (AMD EPYC), summing to 61 s.", "r²SCAN+rVV10 single point with band energies, 2 runs (64 atoms, 20 k-points): 7 s (bands at 11 k-points) and 13 s (bands at 55 k-points) on 16 vCPUs (AMD EPYC).", "Together these used 29 vCPU-minutes."]}}